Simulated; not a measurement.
{"series": "RhO*, on the clean faces of conductors", "what_changes": "the face", "about": "These values are gathered from the members' own records, and the series may have further members that aren't given here. A pair of members is compared in the methods that have both. The methods disagree on it if two put it in opposite orders, each by more than any stated margin, and it's otherwise too close to tell if one is within that margin. Signs are counted likewise. A percentage is null where the mean size is within the margin. Agreement between methods doesn't show that they're right.", "quantities": [{"quantity": "the energy of Rh(solid) + H2O(g) → RhO* + H2(g), in eV", "methods_and_checks": ["Plane-wave PAW DFT. rev-vdW-DF2 made the structures and vibrations, from starts that learned potentials proposed, and r²SCAN+rVV10, optB88-vdW and RPBE are single points on those structures. optB88-vdW is close kin to rev-vdW-DF2, so their agreement shows little, and RPBE has no dispersion, so it binds large fragments too weakly. A star marks what is adsorbed. Each fragment is alone in its cell on a clean face, where a film that grows is crowded and rough. Energies are electronic, with no zero-point energy unless they say so. Against 9 binding energies of H, O and small molecules on Ru, Rh and Ir, derived from measurements, the mean absolute error was 0.33 eV (29% of the mean size) in rev-vdW-DF2, 0.49 (43%) in r²SCAN+rVV10, 0.33 (29%) in optB88-vdW and 0.29 (25%) in RPBE. In rev-vdW-DF2, all of them were too strong. RPBE's error is mostly that of NH₃ and two alkanes, which it binds too weakly or not at all. In rev-vdW-DF2, 7 differences between them of over 0.2 eV (0.61 on average) were 25% off, and 100% had the right sign. So rev-vdW-DF2 missed our pass mark (0.2 eV and 25%, with differences under 50% off and 85% right in sign). Trends between faces are barely tested. No measured case had a halogen, a precursor or a large ligand, or was on Mo or a compound. In all 26 whole reactions that were checked against tabulated enthalpies (of metal halides, carbonyls and RuO₄), all four methods put the way from the gaseous precursor to the film too far uphill, by a mean 1.6 to 1.9 eV a molecule (47% to 57% of the mean size). Their spread doesn't show this error, and how it's shared among the steps is unknown."], "members": [{"member": "Rh(100)", "rev-vdW-DF2": 1.2, "r²SCAN+rVV10": 1.14, "optB88-vdW": 1.09, "RPBE": 1.48}, {"member": "Rh(111)", "rev-vdW-DF2": 2.04, "r²SCAN+rVV10": 2.07, "optB88-vdW": 1.91, "RPBE": 2.26}, {"member": "Rh(211)", "rev-vdW-DF2": 0.33, "r²SCAN+rVV10": 0.29, "optB88-vdW": 0.27, "RPBE": 0.63}], "agreement": {"margin": 0.05, "all methods but RPBE": {"on_each_member's_sign": {"agree": 3, "disagree": 0}, "on_each_pair's_order": {"agree": 3, "disagree": 0}}, "all methods": {"on_each_member's_sign": {"agree": 3, "disagree": 0}, "on_each_pair's_order": {"agree": 3, "disagree": 0}}, "r²SCAN+rVV10 against rev-vdW-DF2": {"on_each_member's_sign": {"agree": 3, "disagree": 0}, "on_each_pair's_order": {"agree": 3, "disagree": 0}, "mean_difference": -0.0233, "mean_absolute_difference_as_percent_of_the_mean_size": 3.6, "mean_absolute_difference_in_changes_between_members_as_percent_of_their_mean_size": 5.3}, "optB88-vdW against rev-vdW-DF2": {"on_each_member's_sign": {"agree": 3, "disagree": 0}, "on_each_pair's_order": {"agree": 3, "disagree": 0}, "mean_difference": -0.1, "mean_absolute_difference_as_percent_of_the_mean_size": 8.4, "mean_absolute_difference_in_changes_between_members_as_percent_of_their_mean_size": 4.1}, "RPBE against rev-vdW-DF2": {"on_each_member's_sign": {"agree": 3, "disagree": 0}, "on_each_pair's_order": {"agree": 3, "disagree": 0}, "mean_difference": 0.267, "mean_absolute_difference_as_percent_of_the_mean_size": 22.4, "mean_absolute_difference_in_changes_between_members_as_percent_of_their_mean_size": 4.7}}}]}